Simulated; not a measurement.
{"formula": "VO2", "space_group": "P4_2/mnm", "property": "quasiparticle band gap", "method": {"name": "G₀W₀ from HSE06, without phonons or spin–orbit coupling, but for the values that name the coupling", "program": "VASP 6.6.1", "known_error": "In our tests on 15 magnetic insulators of 3d metals, G₀W₀ from HSE06 was within 0.45 eV of the measured gap, mostly an optical one, in five of divalent manganese, and 0.8 to 1.8 eV too wide in the others, but in one more, which r²SCAN leaves nearly without a gap, it was 1.1 eV too narrow."}, "notes": ["The d orbitals of V are filled as in the ground state, but neither HSE06 nor G₀W₀ has a U.", "The least direct gap is taken within one spin.", "HSE06 can hold up moments and open a false gap in a compound that is really a metal, as many with one d electron or a mixed valence are.", "VASP gives the quasiparticle levels, in the ground state's magnetic order, and our own scripts extrapolate them in k-points and basis and interpolate them between k-points.", "Coordinates of k are in the reciprocal axes of the conventional cell.", "The remaining notes are on the crystal's structure and ground state.", "A measured crystal that otherwise matches it is reported with a distortion to a lower symmetry, which the calculated one lacks.", "r²SCAN+U can choose the wrong magnetic order, or give one to a crystal that really has none.", "A U can give moments to a compound with one d electron that really has none, as it does the metal SrVO₃, and VO₂, whose ions really pair."], "structure": {"cell": {"a": 4.44, "c": 2.991}, "sites": [["V", "2a", 0, 0, 0], ["O", "4f", 0.2982, 0.2982, 0]], "relaxed_in": "r²SCAN+U (U = 1 eV on V)", "starting_structure": "a calculated one from the Materials Project"}, "values": {"band_gap_eV": 1.57, "gap_type": "indirect", "valence_top_at": "near k = (0.21, 0.2, 0.26)", "conduction_bottom_at": "R", "least_direct_gap_eV": 1.8, "least_direct_gap_at": "near k = (0.21, 0.2, 0.26)", "numerical_error_eV": 0.15, "band_gap_with_spin_orbit_eV": 1.57, "band_gap_in_HSE06_eV": 1.89, "distance_between_the_two_spins'_valence_tops_eV": 0.63, "distance_between_the_two_spins'_conduction_bottoms_eV": 0.71, "quasiparticle_weight_at_valence_top": 0.73, "quasiparticle_weight_at_conduction_bottom": 0.73}, "measured": ["The measured band gap is about 0.6 eV, at an unstated temperature, for the crystal whose published structure has space group P2_1/c (quoted by Huffman et al., arXiv:1307.6022, 2013).", "A measured gap includes the effects of vibrations and of spin–orbit coupling, which usually narrow it, and an optical one is lower again by the exciton's binding. Where the gap is indirect, a value that isn't said to be direct or indirect may be the lowest direct gap.", "Measured on VO2 (monoclinic): band gap 0.7 eV (semiconducting phase below 67 C).", "Measured on VO2 (monoclinic): band gap 0.6 eV (semiconducting phase, approximate value).", "Measured on VO2 (monoclinic): band gap 0.7 eV (semiconducting phase below 68 C)."], "ground_state": {"method": "r²SCAN+U", "program": "our DFT code", "energy_above_hull_meV_per_atom": 0, "band_gap_eV": 0.46, "magnetic_order": "ferromagnetic"}, "notes_on_the_results": {"notes": ["Both edges belong to the majority spin.", "The valence top of the majority spin lies 0.63 eV above the other spin's, and the conduction bottom of the majority spin lies 0.71 eV below the other spin's. The two bottoms lie 0.93 eV apart in r²SCAN+U and 0.77 eV apart in HSE06.", "By their charge within the atoms' spheres, at the nearest k-points that were calculated, the states at the top are 55% V d and 33% O p, and those at the bottom 80% V d. Those at the other spin's bottom are 79% V d. In these runs HSE06's own gap is 1.89 eV. The electrons' permittivity ε∞, in the RPA on HSE06's orbitals, is 7.7 on the finest mesh, and 7.2 on the one before. The quasiparticles' weights Z are 0.73 at the top and 0.73 at the bottom.", "Convergence: meshes of 8 and 16 k-points, with the screening and the empty bands cut off at 100 eV, put the two edge states 1.56 eV apart. Extrapolating the mesh changes that by 0.00 eV, and extrapolating the basis by +0.02 eV. These steps are numerical, and only their sum is G₀W₀'s gap. The basis's effect was found by G₀W₀ from r²SCAN+U on a coarse mesh, with cutoffs of up to 400 eV, and carried to these states by a fit on their orbitals. The gap's numerical error is about ±0.15 eV, mostly from the basis. The error of the conduction bottoms' distance is about ±0.14 eV.", "With spin–orbit coupling and the spins along c, the gap is 1.57 eV and the two spins' conduction bottoms lie 0.70 eV apart. The shifts are those of like states in PBEsol+U, at the edges' k-points and others near them in energy. They are found in a fixed potential, so any reordering of the d orbitals is left out."]}, "run_times": {"this_property": ["VASP, G₀W₀@HSE06 quasiparticle energies with ground states in r²SCAN+U and HSE06, 2 runs (6 atoms, 160 bands, 100 eV screening cutoff, spin-polarised): 2.9 min (8 k-points) and 4.7 min (16 k-points) on 16 vCPUs (Intel Xeon).", "VASP, G₀W₀@r²SCAN+U quasiparticle energies with their ground state, 3 runs (6 atoms, 4 k-points, spin-polarised): from 60 s (160 bands, 100 eV screening cutoff) to 5.6 min (1,088 bands, 400 eV screening cutoff) on 16 vCPUs (Intel Xeon), summing to 9.0 min.", "VASP, PBEsol+U band energies with and without spin–orbit coupling, including ground states in r²SCAN+U and PBEsol+U (6 atoms, 4 k-points, spin-polarised): 58 s on 16 vCPUs (Intel Xeon).", "Together these used 4.7 vCPU-hours."]}}